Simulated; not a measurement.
{"material": "amorphous SiO₂/largely crystalline HfO₂ with an oxide layer of 75% Be and 25% Sc", "family": "dipole layers between amorphous silica and largely crystalline hafnia", "design": {"dopant": "Sc", "codopant": "Be", "share": 75}, "added_cations_1e14_per_cm2": {"Be": 5.44, "Sc": 1.81}, "method": "Learned potentials made this structure. NEP89 quenched the two films, and PET-MAD relaxed them, and then, with every mass set to 25 u, melted the middle of the stack at 5000 K, held it at 3200 K for 4.5 ps, cooled it to 1400 K in 9 ps and then to 100 K, and relaxed it. r²SCAN at 500 eV (PAW, Γ point, dipole correction) then relaxed it for up to 12 steps, towards 0.12 eV/Å. Atoms tagged 0 stayed where the potentials put them, and those tagged 2 moved as one body. The undoped stacks' and crystalline oxides' values were calculated beforehand in the DFT code, with the same PAW files. A threshold shift is the vacuum step of a blank, which is the same stack with a layer of HfO₂, less this stack's.", "check_against_measurements": "This method missed its check: for six elements, differences between mean shifts were 0.32 V off, where 0.25 was allowed and predicting no change gives 0.44. That supports a large change's direction, and not its size. The other quantities are unchecked. No measured shift was compared for Be. Measured with Sc alone, in other stacks: −0.05 V for a whole film of its oxide, with fixed charge taken out (Adachi et al., ECS Transactions 11(4), 157, 2007).", "limits": "There is no silicon channel, gate metal or fixed charge, and the layer was put at the interface by hand. The potentials have no explicit long-range electrostatics. PET-MAD's energies favour large dipoles more than r²SCAN's do, so it probably exaggerates differences between layers. The slab's free faces can set its gap. The melt's height is fixed by an assumed volume for each oxide, which the added thickness mostly repeats.", "note": "This is one small glass. Its step scatters from glass to glass by 0.6 to 1.2 V, depending on the layer, so only the mean of many is a prediction. A state's shares are as the DFT code divides it among the atoms, and another division would give other shares.", "zero_of_the_shifts": "The blank only adds HfO₂ to HfO₂, which should shift nothing, yet its vacuum step lies 0.26 ± 0.05 V from that of the stack with no layer, for an unknown cause. So the zero of these shifts is unsure by about that much, and those from the blank were mostly more negative than the measured ones.", "threshold_shift_of_all_cells_V": {"mean": 0.051, "standard_error": 0.065, "cells": 128, "mean_from_the_stack_with_no_layer": 0.316}, "r2SCAN": {"vacuum_step_hafnia_less_silica_eV": -2.324, "slab_gap_eV": 3.711, "highest_filled_state_shares": {"O": 0.93, "Si": 0.03, "Hf": 0.02, "Be": 0.01, "Sc": 0.0}, "lowest_empty_state_shares": {"O": 0.39, "Si": 0.0, "Hf": 0.61, "Be": 0.0, "Sc": 0.0}, "threshold_shift_V": -0.061, "largest_force_left_eV_per_angstrom": 0.119, "dopants": {"Be": {"effective_coordination_number": 2.9, "oxygen_bond_angstrom": 1.544, "share_of_its_oxygens_on_Si": 0.5, "share_of_its_oxygens_on_Hf": 0.57}, "Sc": {"effective_coordination_number": 4.28, "oxygen_bond_angstrom": 2.026, "share_of_its_oxygens_on_Si": 0.7, "share_of_its_oxygens_on_Hf": 0.3}}, "Si_O_Si_bridges": 43, "oxygens_on_one_Si": 10, "O_O_bonds": 0}, "structure_from_the_learned_potentials": {"cell_angstrom": [10.5, 10.5, 28.0], "elements": "O Si Si Si O O O Si O O O Si Si O Si O Si Si Si O Si O O Si O O O Si Si O O O O O Si O O Si O O Si O O O O Si O O Si O O O O Si O Si O O O Si Si O O Si O O O O O O O O Hf O O Hf O O O O Hf O O Hf Hf O Hf O O O Hf O Hf O O O O O Hf O Hf O O O Hf O O Hf O O Hf Hf O O Hf O O O O Hf Hf O O O O Hf O Hf O O Hf O O O Hf O O O Hf O Hf O O Hf Be O Be Sc O O Be O O O Be O Be O O Sc Be", "tags": "11100011111001000110111001011001110001011000001100101011000001110010000121212211121221122211111221212111221211112122221122111122221211222222112111111111111111111", "positions_angstrom": [[4.164, 4.077, 9.918], [4.088, 4.646, 11.414], [6.531, 7.147, 9.254], [1.159, 3.825, 6.074], [6.919, 7.622, 6.09], [6.469, 1.469, 6.311], [10.256, 4.253, 10.063], [9.827, 4.18, 11.635], [9.251, 0.479, 13.261], [7.848, 9.37, 11.263], [3.737, 9.448, 11.423], [8.874, 3.632, 6.4], [10.361, 4.846, 8.575], [5.086, 1.417, 12.923], [3.841, 4.795, 5.878], [1.033, 4.197, 7.661], [7.846, 0.888, 6.989], [7.416, 0.2, 10.176], [4.292, 10.399, 10.123], [4.77, 3.497, 5.479], [7.162, 5.53, 11.437], [9.87, 0.633, 10.445], [5.853, 8.623, 12.958], [8.081, 8.376, 6.974], [1.217, 0.791, 8.311], [8.201, 4.374, 11.817], [1.856, 8.238, 7.492], [5.008, 8.732, 14.388], [0.499, 10.459, 9.513], [8.982, 2.022, 6.693], [10.392, 9.069, 8.944], [5.618, 5.167, 11.864], [5.576, 7.688, 10.414], [5.486, 2.013, 15.46], [2.26, 1.358, 7.208], [3.602, 4.779, 7.477], [3.718, 9.927, 8.702], [9.236, 1.275, 11.852], [2.317, 4.683, 5.286], [10.034, 2.65, 12.117], [3.774, 1.831, 12.166], [7.567, 8.204, 8.533], [1.594, 2.268, 6.06], [10.159, 4.002, 5.448], [4.715, 6.122, 5.556], [6.066, 3.047, 6.362], [3.205, 5.964, 11.536], [5.868, 10.37, 10.014], [0.318, 7.854, 7.967], [0.245, 6.421, 8.741], [1.624, 10.097, 10.566], [8.157, 9.908, 6.433], [2.465, 0.96, 12.697], [4.162, 3.597, 8.42], [0.092, 5.203, 12.573], [7.447, 8.43, 12.541], [7.372, 3.883, 5.838], [3.384, 2.216, 8.021], [7.768, 0.681, 8.574], [3.17, 9.232, 7.325], [5.41, 7.195, 6.566], [3.498, 3.428, 12.296], [7.335, 5.87, 9.864], [2.239, 10.001, 12.036], [5.585, 6.609, 8.081], [2.811, 0.039, 6.432], [3.852, 1.385, 10.578], [9.612, 7.793, 6.846], [8.996, 4.578, 7.722], [4.389, 8.449, 6.634], [5.712, 3.369, 7.934], [1.436, 6.738, 14.434], [4.337, 0.088, 22.286], [0.04, 7.027, 17.319], [5.809, 0.089, 20.901], [3.465, 0.098, 18.608], [3.044, 8.846, 22.658], [8.329, 7.087, 20.706], [10.02, 0.268, 16.821], [7.287, 8.854, 19.096], [3.201, 3.574, 18.577], [8.333, 3.588, 20.707], [9.815, 8.955, 18.658], [4.337, 3.589, 22.288], [6.921, 5.341, 21.192], [4.481, 8.838, 18.94], [0.71, 1.786, 17.486], [5.804, 7.09, 20.898], [0.238, 1.838, 22.709], [0.238, 8.84, 22.711], [5.809, 2.1, 17.299], [7.584, 10.154, 16.783], [8.595, 3.441, 18.608], [7.219, 1.764, 18.957], [9.784, 5.171, 18.711], [3.084, 0.09, 20.7], [5.485, 8.837, 22.714], [1.948, 8.82, 18.991], [9.589, 3.588, 22.289], [1.562, 8.901, 12.913], [1.671, 5.343, 21.187], [1.921, 1.902, 19.092], [8.115, 8.469, 14.091], [7.304, 5.755, 15.198], [1.674, 1.84, 21.185], [0.553, 7.092, 20.896], [3.878, 7.593, 14.112], [6.924, 1.839, 21.194], [5.029, 6.795, 17.65], [9.937, 3.329, 17.016], [6.03, 8.818, 17.51], [8.904, 7.112, 18.637], [5.809, 3.59, 20.901], [7.252, 5.357, 18.975], [1.673, 8.841, 21.184], [0.558, 0.09, 20.895], [0.236, 5.34, 22.711], [5.482, 5.34, 22.714], [7.689, 7.257, 17.047], [0.494, 5.06, 17.066], [9.587, 7.089, 22.288], [8.335, 0.083, 20.708], [2.208, 5.432, 18.829], [9.769, 1.732, 18.927], [7.336, 3.561, 17.035], [8.575, 0.063, 18.503], [3.082, 3.591, 20.704], [9.592, 0.086, 22.287], [8.295, 5.341, 22.662], [8.298, 1.841, 22.663], [0.799, 8.963, 17.137], [3.042, 5.345, 22.657], [4.373, 1.941, 18.796], [4.832, 4.078, 17.5], [6.922, 8.839, 21.191], [3.077, 7.098, 20.702], [0.556, 3.591, 20.896], [3.045, 1.842, 22.657], [4.334, 7.091, 22.286], [5.486, 1.839, 22.714], [3.255, 7.269, 18.519], [2.065, 0.187, 17.135], [8.295, 8.838, 22.664], [6.395, 5.402, 17.14], [7.394, 7.399, 15.301], [7.642, 6.852, 12.25], [0.936, 8.195, 14.066], [4.311, 7.492, 11.881], [10.062, 5.153, 15.182], [5.996, 8.136, 15.53], [5.045, 1.052, 14.387], [0.173, 8.935, 15.189], [1.934, 3.503, 17.0], [2.558, 7.686, 16.627], [8.608, 5.125, 14.973], [5.104, 0.1, 17.389], [2.725, 7.237, 15.097], [7.73, 1.424, 11.207], [4.476, 10.153, 14.729], [9.044, 10.089, 14.991], [0.47, 5.653, 13.938]]}, "structure_after_r2SCAN": {"cell_angstrom": [10.5, 10.5, 28.0], "elements": "O Si Si Si O O O Si O O O Si Si O Si O Si Si Si O Si O O Si O O O Si Si O O O O O Si O O Si O O Si O O O O Si O O Si O O O O Si O Si O O O Si Si O O Si O O O O O O O O Hf O O Hf O O O O Hf O O Hf Hf O Hf O O O Hf O Hf O O O O O Hf O Hf O O O Hf O O Hf O O Hf Hf O O Hf O O O O Hf Hf O O O O Hf O Hf O O Hf O O O Hf O O O Hf O Hf O O Hf Be O Be Sc O O Be O O O Be O Be O O Sc Be", "tags": "11100011111001000110111001011001110001011000001100101011000001110010000121212211121221122211111221212111221211112122221122111122221211222222112111111111111111111", "positions_angstrom": [[4.19, 4.117, 9.913], [4.192, 4.675, 11.419], [6.559, 7.129, 9.237], [1.159, 3.825, 6.074], [6.919, 7.622, 6.09], [6.469, 1.469, 6.311], [10.236, 4.238, 10.038], [10.002, 4.324, 11.628], [9.528, 0.56, 13.072], [8.031, 9.498, 11.075], [3.829, 9.555, 11.351], [8.874, 3.632, 6.4], [10.361, 4.846, 8.575], [5.104, 1.54, 12.781], [3.841, 4.795, 5.878], [1.033, 4.197, 7.661], [7.846, 0.888, 6.989], [7.455, 0.32, 10.16], [4.32, 10.51, 10.066], [4.77, 3.497, 5.479], [7.245, 5.603, 11.461], [10.021, 0.881, 10.326], [6.107, 9.009, 12.813], [8.081, 8.376, 6.974], [1.217, 0.791, 8.311], [8.432, 4.656, 12.021], [1.856, 8.238, 7.492], [5.357, 8.993, 14.274], [0.529, 10.451, 9.502], [8.982, 2.022, 6.693], [10.392, 9.069, 8.944], [5.761, 5.052, 11.87], [5.642, 7.733, 10.39], [5.977, 2.246, 15.165], [2.26, 1.358, 7.208], [3.602, 4.779, 7.477], [3.718, 9.927, 8.702], [9.389, 1.437, 11.732], [2.317, 4.683, 5.286], [10.138, 2.806, 12.15], [3.732, 1.89, 12.108], [7.567, 8.204, 8.533], [1.594, 2.268, 6.06], [10.159, 4.002, 5.448], [4.715, 6.122, 5.556], [6.066, 3.047, 6.362], [3.394, 6.042, 11.598], [5.889, 10.556, 10.061], [0.318, 7.854, 7.967], [0.245, 6.421, 8.741], [1.536, 9.958, 10.634], [8.157, 9.908, 6.433], [2.479, 0.942, 12.684], [4.162, 3.597, 8.42], [0.492, 5.341, 12.346], [7.647, 8.616, 12.39], [7.372, 3.883, 5.838], [3.384, 2.216, 8.021], [7.768, 0.681, 8.574], [3.17, 9.232, 7.325], [5.41, 7.195, 6.566], [3.467, 3.488, 12.27], [7.376, 5.858, 9.868], [2.337, 9.976, 12.0], [5.585, 6.609, 8.081], [2.811, 0.039, 6.432], [3.738, 1.45, 10.517], [9.612, 7.793, 6.846], [8.996, 4.578, 7.722], [4.389, 8.449, 6.634], [5.712, 3.369, 7.934], [1.862, 6.665, 14.545], [5.083, 0.493, 21.975], [0.71, 7.381, 17.085], [6.556, 0.494, 20.59], [4.126, 0.514, 18.294], [3.791, 9.251, 22.347], [9.076, 7.492, 20.395], [10.662, 0.619, 16.512], [7.978, 9.235, 18.796], [3.817, 3.991, 18.25], [9.079, 3.993, 20.396], [10.471, 9.326, 18.372], [5.084, 3.994, 21.977], [7.668, 5.746, 20.881], [5.12, 9.247, 18.656], [1.358, 2.175, 17.14], [6.551, 7.495, 20.587], [0.984, 2.243, 22.398], [0.984, 9.245, 22.4], [6.441, 2.492, 16.965], [8.214, 10.496, 16.493], [9.269, 3.814, 18.248], [7.9, 2.146, 18.62], [10.436, 5.507, 18.285], [3.83, 0.495, 20.389], [6.231, 9.242, 22.403], [2.611, 9.235, 18.714], [10.336, 3.993, 21.978], [1.99, 8.708, 12.872], [2.417, 5.748, 20.876], [2.59, 2.317, 18.754], [8.498, 8.638, 13.833], [7.578, 6.074, 14.905], [2.421, 2.246, 20.874], [1.3, 7.497, 20.585], [4.339, 7.726, 14.029], [7.671, 2.244, 20.883], [5.666, 7.165, 17.479], [10.541, 3.637, 16.614], [6.659, 9.192, 17.273], [9.555, 7.453, 18.301], [6.556, 3.995, 20.59], [7.941, 5.738, 18.68], [2.42, 9.246, 20.873], [1.305, 0.496, 20.584], [0.982, 5.745, 22.4], [6.229, 5.745, 22.403], [8.324, 7.598, 16.701], [1.019, 5.447, 16.52], [10.333, 7.494, 21.977], [9.082, 0.488, 20.397], [2.956, 5.824, 18.656], [10.459, 2.121, 18.604], [7.969, 3.957, 16.672], [9.253, 0.45, 18.198], [3.828, 3.996, 20.393], [10.338, 0.492, 21.976], [9.042, 5.746, 22.351], [9.044, 2.246, 22.352], [1.429, 9.35, 16.898], [3.788, 5.75, 22.346], [5.028, 2.364, 18.461], [5.441, 4.45, 17.145], [7.669, 9.244, 20.88], [3.824, 7.504, 20.391], [1.303, 3.996, 20.585], [3.792, 2.247, 22.346], [5.08, 7.496, 21.976], [6.232, 2.244, 22.403], [3.89, 7.652, 18.268], [2.707, 0.565, 16.835], [9.042, 9.244, 22.353], [6.967, 5.776, 16.888], [7.83, 7.681, 15.026], [7.597, 7.024, 12.158], [1.31, 8.161, 14.069], [4.41, 7.636, 11.871], [10.261, 5.441, 14.85], [6.466, 8.484, 15.336], [5.297, 1.255, 14.243], [0.602, 9.063, 15.037], [2.518, 3.979, 16.679], [3.142, 8.03, 16.391], [8.805, 5.31, 14.64], [5.8, 0.494, 17.155], [3.218, 7.36, 14.998], [7.847, 1.553, 11.168], [4.736, 10.362, 14.689], [9.492, 10.252, 14.815], [0.813, 5.755, 13.719]]}, "run_times": ["melt and quench of 2 cells with the learned potential PET-MAD, 64 runs (161 atoms): 1,920 to 4,810 s each on 4 vCPUs (AMD EPYC, Intel Xeon).", "r²SCAN relaxation, 128 runs (161 atoms): 111 to 1,269 s each on 16 vCPUs (AMD EPYC, Intel Xeon).", "HSE06 single point, 4 runs (161 atoms): 605 to 812 s each on 16 vCPUs (AMD EPYC, Intel Xeon)."]}